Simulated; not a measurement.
{"series": "Ions by the loss of OH from SnClₙ(OH), in the gas", "what_changes": "the number of Cl ligands, n", "about": "These values are gathered from the members' own records, and the series may have further members that aren't given here. A pair of members is compared in the methods that have both. The methods disagree on it if two put it in opposite orders, each by more than any stated margin, and it's otherwise too close to tell if one is within that margin. Signs are counted likewise. A percentage is null where the mean size is within the margin. Agreement between methods doesn't show that they're right.", "quantities": [{"quantity": "the threshold at 0 K of dissociative attachment, with the electron on what is lost, in eV", "methods_and_checks": ["A threshold is the least energy that an electron has to bring for the parts at rest, with no barrier or resonance calculated, and a negative one means that the step gives out energy. Single points in PySCF, in a triple-zeta basis with diffuse functions (quadruple zeta for CCSD(T)), on ωB97X-D3(BJ) structures, with a shared spin–orbit shift and, unless the value is vertical, zero-point energy. A member may never have been made. Each ion has the lowest form that any start reached. Other isomers weren't searched for, and may lie lower. Thresholds of attachment aren't checked against measurements."], "members": [{"member": "e⁻ + Sn(OH) → Sn + OH⁻", "note": "One determinant may give only part of the spin–orbit lowering of the free Sn, so thresholds that produce it may be too high.", "ωB97M-V": 2.01, "PBE0-D3(BJ)": 2.05, "r²SCAN-D4": 2.11, "B2GP-PLYP-D3(BJ)": 1.99, "CCSD(T)": 1.94}, {"member": "e⁻ + SnCl(OH) → SnCl + OH⁻", "ωB97M-V": 2.27, "PBE0-D3(BJ)": 2.3, "r²SCAN-D4": 2.34, "B2GP-PLYP-D3(BJ)": 2.26, "CCSD(T)": 2.26}, {"member": "e⁻ + SnCl2(OH) → SnCl2 + OH⁻", "ωB97M-V": 0.13, "PBE0-D3(BJ)": 0.24, "r²SCAN-D4": 0.33, "B2GP-PLYP-D3(BJ)": 0.03, "CCSD(T)": 0.06}, {"member": "e⁻ + SnCl3(OH) → SnCl3 + OH⁻", "ωB97M-V": 1.89, "PBE0-D3(BJ)": 1.86, "r²SCAN-D4": 1.82, "B2GP-PLYP-D3(BJ)": 1.83, "CCSD(T)": 1.94}], "agreement": {"margin": 0.05, "all methods": {"on_each_member's_sign": {"agree": 3, "disagree": 0, "too_close_to_tell": 1}, "on_each_pair's_order": {"agree": 5, "disagree": 0, "too_close_to_tell": 1}}, "PBE0-D3(BJ) against ωB97M-V": {"on_each_member's_sign": {"agree": 4, "disagree": 0}, "on_each_pair's_order": {"agree": 6, "disagree": 0}, "mean_difference": 0.0375, "mean_absolute_difference_as_percent_of_the_mean_size": 3.3, "mean_absolute_difference_in_changes_between_members_as_percent_of_their_mean_size": 6.6}, "r²SCAN-D4 against ωB97M-V": {"on_each_member's_sign": {"agree": 4, "disagree": 0}, "on_each_pair's_order": {"agree": 6, "disagree": 0}, "mean_difference": 0.075, "mean_absolute_difference_as_percent_of_the_mean_size": 7.0, "mean_absolute_difference_in_changes_between_members_as_percent_of_their_mean_size": 12.8}, "B2GP-PLYP-D3(BJ) against ωB97M-V": {"on_each_member's_sign": {"agree": 3, "disagree": 0, "too_close_to_tell": 1}, "on_each_pair's_order": {"agree": 6, "disagree": 0}, "mean_difference": -0.0475, "mean_absolute_difference_as_percent_of_the_mean_size": 3.0, "mean_absolute_difference_in_changes_between_members_as_percent_of_their_mean_size": 4.7}, "CCSD(T) against ωB97M-V": {"on_each_member's_sign": {"agree": 4, "disagree": 0}, "on_each_pair's_order": {"agree": 5, "disagree": 0, "too_close_to_tell": 1}, "mean_difference": -0.025, "mean_absolute_difference_as_percent_of_the_mean_size": 3.2, "mean_absolute_difference_in_changes_between_members_as_percent_of_their_mean_size": 6.4}}}, {"quantity": "the threshold at 0 K of dissociative ionisation, in eV", "methods_and_checks": ["A threshold is the least energy that an electron has to bring for the parts at rest, with no barrier or resonance calculated, and a negative one means that the step gives out energy. Single points in PySCF, in a triple-zeta basis with diffuse functions (quadruple zeta for CCSD(T)), on ωB97X-D3(BJ) structures, with a shared spin–orbit shift and, unless the value is vertical, zero-point energy. A member may never have been made. Each ion has the lowest form that any start reached. Other isomers weren't searched for, and may lie lower. The check that follows covers only the members that are marked as within it. On 16 measured thresholds of dissociative ionisation (of halomethanes, three hydrides and three carbonyls), ωB97M-V is off by a mean of 0.25 eV (2.1%), which passes the limit of 3% that was set beforehand, as do its trends."], "members": [{"member": "e⁻ + Sn(OH) → Sn⁺ + OH + 2 e⁻", "ωB97M-V": 10.75, "PBE0-D3(BJ)": 10.79, "r²SCAN-D4": 10.97, "B2GP-PLYP-D3(BJ)": 10.79, "CCSD(T)": 10.85}, {"member": "e⁻ + SnCl(OH) → SnCl⁺ + OH + 2 e⁻", "ωB97M-V": 11.13, "PBE0-D3(BJ)": 11.07, "r²SCAN-D4": 11.19, "B2GP-PLYP-D3(BJ)": 11.13, "CCSD(T)": 11.2}, {"member": "e⁻ + SnCl2(OH) → SnCl2⁺ + OH + 2 e⁻", "ωB97M-V": 11.78, "PBE0-D3(BJ)": 11.67, "r²SCAN-D4": 11.76, "B2GP-PLYP-D3(BJ)": 11.74, "CCSD(T)": 11.85}, {"member": "e⁻ + SnCl3(OH) → SnCl3⁺ + OH + 2 e⁻", "ωB97M-V": 12.27, "PBE0-D3(BJ)": 12.13, "r²SCAN-D4": 12.21, "B2GP-PLYP-D3(BJ)": 12.25, "CCSD(T)": 12.36}], "agreement": {"margin": 0.05, "all methods": {"on_each_member's_sign": {"agree": 4, "disagree": 0}, "on_each_pair's_order": {"agree": 6, "disagree": 0}}, "PBE0-D3(BJ) against ωB97M-V": {"on_each_member's_sign": {"agree": 4, "disagree": 0}, "on_each_pair's_order": {"agree": 6, "disagree": 0}, "mean_difference": -0.0675, "mean_absolute_difference_as_percent_of_the_mean_size": 0.8, "mean_absolute_difference_in_changes_between_members_as_percent_of_their_mean_size": 11.3}, "r²SCAN-D4 against ωB97M-V": {"on_each_member's_sign": {"agree": 4, "disagree": 0}, "on_each_pair's_order": {"agree": 6, "disagree": 0}, "mean_difference": 0.05, "mean_absolute_difference_as_percent_of_the_mean_size": 0.8, "mean_absolute_difference_in_changes_between_members_as_percent_of_their_mean_size": 17.7}, "B2GP-PLYP-D3(BJ) against ωB97M-V": {"on_each_member's_sign": {"agree": 4, "disagree": 0}, "on_each_pair's_order": {"agree": 6, "disagree": 0}, "mean_difference": -0.005, "mean_absolute_difference_as_percent_of_the_mean_size": 0.2, "mean_absolute_difference_in_changes_between_members_as_percent_of_their_mean_size": 5.0}, "CCSD(T) against ωB97M-V": {"on_each_member's_sign": {"agree": 4, "disagree": 0}, "on_each_pair's_order": {"agree": 6, "disagree": 0}, "mean_difference": 0.0825, "mean_absolute_difference_as_percent_of_the_mean_size": 0.7, "mean_absolute_difference_in_changes_between_members_as_percent_of_their_mean_size": 2.1}}}, {"quantity": "the threshold at 0 K of dissociative attachment, with the electron on what remains, in eV", "methods_and_checks": ["A threshold is the least energy that an electron has to bring for the parts at rest, with no barrier or resonance calculated, and a negative one means that the step gives out energy. Single points in PySCF, in a triple-zeta basis with diffuse functions (quadruple zeta for CCSD(T)), on ωB97X-D3(BJ) structures, with a shared spin–orbit shift and, unless the value is vertical, zero-point energy. A member may never have been made. Each ion has the lowest form that any start reached. Other isomers weren't searched for, and may lie lower. Thresholds of attachment aren't checked against measurements."], "members": [{"member": "e⁻ + Sn(OH) → Sn⁻ + OH", "ωB97M-V": 2.6, "PBE0-D3(BJ)": 2.38, "r²SCAN-D4": 2.36, "B2GP-PLYP-D3(BJ)": 2.61, "CCSD(T)": 2.48}, {"member": "e⁻ + SnCl(OH) → SnCl⁻ + OH", "ωB97M-V": 2.68, "PBE0-D3(BJ)": 2.5, "r²SCAN-D4": 2.51, "B2GP-PLYP-D3(BJ)": 2.7, "CCSD(T)": 2.68}, {"member": "e⁻ + SnCl2(OH) → SnCl2⁻ + OH", "ωB97M-V": 0.24, "PBE0-D3(BJ)": 0.21, "r²SCAN-D4": 0.29, "B2GP-PLYP-D3(BJ)": 0.2, "CCSD(T)": 0.26}, {"member": "e⁻ + SnCl3(OH) → SnCl3⁻ + OH", "ωB97M-V": -0.49, "PBE0-D3(BJ)": -0.55, "r²SCAN-D4": -0.54, "B2GP-PLYP-D3(BJ)": -0.56, "CCSD(T)": -0.41}], "agreement": {"margin": 0.05, "all methods": {"on_each_member's_sign": {"agree": 4, "disagree": 0}, "on_each_pair's_order": {"agree": 6, "disagree": 0}}, "PBE0-D3(BJ) against ωB97M-V": {"on_each_member's_sign": {"agree": 4, "disagree": 0}, "on_each_pair's_order": {"agree": 6, "disagree": 0}, "mean_difference": -0.123, "mean_absolute_difference_as_percent_of_the_mean_size": 8.2, "mean_absolute_difference_in_changes_between_members_as_percent_of_their_mean_size": 5.8}, "r²SCAN-D4 against ωB97M-V": {"on_each_member's_sign": {"agree": 4, "disagree": 0}, "on_each_pair's_order": {"agree": 6, "disagree": 0}, "mean_difference": -0.103, "mean_absolute_difference_as_percent_of_the_mean_size": 8.5, "mean_absolute_difference_in_changes_between_members_as_percent_of_their_mean_size": 8.3}, "B2GP-PLYP-D3(BJ) against ωB97M-V": {"on_each_member's_sign": {"agree": 4, "disagree": 0}, "on_each_pair's_order": {"agree": 6, "disagree": 0}, "mean_difference": -0.02, "mean_absolute_difference_as_percent_of_the_mean_size": 2.3, "mean_absolute_difference_in_changes_between_members_as_percent_of_their_mean_size": 2.7}, "CCSD(T) against ωB97M-V": {"on_each_member's_sign": {"agree": 4, "disagree": 0}, "on_each_pair's_order": {"agree": 6, "disagree": 0}, "mean_difference": -0.005, "mean_absolute_difference_as_percent_of_the_mean_size": 3.7, "mean_absolute_difference_in_changes_between_members_as_percent_of_their_mean_size": 5.2}}}]}